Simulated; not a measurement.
{"material": "Zn₀.₄₃₇₅Cd₀.₅₆₂₅S₀.₅₆₂₅Te₀.₄₃₇₅/GaAs₀.₄₃₇₅P₀.₁₈₇₅Sb₀.₃₇₅ on InP(110)", "family": "junctions between semiconductors of different families", "design": {"substrate": "InP", "face": "110", "first": "Zn0.4375Cd0.5625S0.5625Te0.4375", "second": "GaAs0.4375P0.1875Sb0.375"}, "junction": "Zn₀.₄₃₇₅Cd₀.₅₆₂₅S₀.₅₆₂₅Te₀.₄₃₇₅/GaAs₀.₄₃₇₅P₀.₁₈₇₅Sb₀.₃₇₅ on InP(110)", "substrate": "InP", "face": "110", "method": "VASP. Each layer is strained to the substrate's lattice and relaxed in r²SCAN+rVV10. Its band edges are HSE06's, plus the shift that spin–orbit coupling gives the valence edge in r²SCAN. A superlattice of the two, relaxed in r²SCAN, lines them up. An alloy's conduction edge is the centre of its lowest unfolded valley. Its valence edge comes from the centre of its cell's three top levels, split again by the standard three-band formula, with its parents' calculated splitting under this strain and the cell's own strength of spin–orbit coupling.", "check_against_measurements": {"summary": "Against 14 measured junctions between families, the barrier for holes missed by 0.38 eV on average and by up to 0.75. Ten have germanium or its tin alloy as one side, six of them from one laboratory, and all ten steps came out too large in size. Only two join a III–V to a II–VI, and both came out about 0.2 eV too small. The other two, with silicon and copper chloride, came out 0.6 eV too small, and silicon-rich layers were left out of these rules after that was seen. Ten were measured on (001), where the offset depends on the interface's make-up, and all were calculated on (110). Barriers for electrons missed by 0.34 on average, their changes were no better than predicting none, and the gaps weren't scored.", "properties": {"barrier for holes": {"bar": "missed, with values 0.38 eV off on average against a bar of 0.34, though its error in a change is 0.17 where predicting no change has 0.49", "least_change_taken_as_resolved": "0.65 eV"}}, "failed": {"barrier for electrons": "an error in a change of 0.34 eV, against a bar of 0.17 and 0.33 for predicting no change"}}, "limits": "The atoms are at rest and the interfaces abrupt. Each layer is taken as coherent and uniform, whether or not it could be grown so. This method's gaps are mostly too small, by up to about 0.3 eV in cubic III–V compounds, 0.5 in cubic II–VI ones and 0.9 in ZnO, so it can close a narrow gap that is really open. Real interfaces between families mix and dope each other, which is left out. Against the centre of the top levels in cells of 256 atoms, in r²SCAN without spin–orbit coupling, an alloy's valence edge was mostly within 0.04 eV, but up to 0.12 too low in alloys of very unlike anions, whose highest, partly localised level lay up to 0.18 above it. The small cell also mixes the valleys, so the conduction edge can lie 0.3 eV above the cell's lowest level, and is then uncertain by about 0.1.", "definition": "A barrier is the step in energy that a carrier meets in passing from the first layer into the second, as the mean of the superlattice's two interfaces. For electrons it is the second layer's conduction edge less the first's, and for holes the first layer's valence edge less the second's.", "barriers_eV": {"HSE06": {"electrons": -0.029, "holes": -0.895}, "HSE06 with spin–orbit coupling": {"electrons": -0.029, "holes": -0.848}}, "alignment_as_calculated": "of type I, with both carriers in the second layer, though its smaller barrier is near enough to zero for the method's error to change the type", "first_layer": {"material": "Zn0.4375Cd0.5625S0.5625Te0.4375", "cell": "one special quasirandom structure of 32 atoms", "unstrained_a_by_Vegards_law_A": 5.948, "mean_strain_in_plane_percent": -1.06, "strain_along_growth_axis_percent": 0.42, "mean_tensile_stress_in_plane_GPa": -1.0, "mean_bond_lengths_A": {"Cd–S": 2.555, "Cd–Te": 2.767, "Zn–S": 2.359, "Zn–Te": 2.627}, "band_gap_eV": {"HSE06": 1.676, "HSE06 with spin–orbit coupling": 1.529}, "HSE06_valleys_above_conduction_edge_eV": {"Γ": [0.0], "L": [1.37, 1.35, 1.37, 1.37], "X": [1.69, 1.69, 1.52], "Δ": [1.8, 1.8, 1.6]}, "splitting_of_top_two_valence_bands_from_its_parents_under_this_strain_eV": 0.062, "small_cells_own_highest_level_above_the_valence_edge_eV": 0.114, "structure_before_relaxing": {"cell_A": [[8.323, 0.0, 0.0], [0.0, 11.77, 0.0], [0.0, 0.0, 8.466]], "symbols": ["Cd", "Te", "Zn", "S", "Cd", "Te", "Cd", "S", "Zn", "Te", "Zn", "Te", "Cd", "S", "Zn", "S", "Zn", "S", "Cd", "Te", "Cd", "S", "Cd", "S", "Zn", "S", "Zn", "Te", "Cd", "S", "Cd", "Te"], "positions_A": [[0.0, 0.0, 1.058], [0.0, 1.471, 3.175], [2.081, 2.942, 3.175], [2.081, 4.414, 1.058], [0.0, 0.0, 5.291], [0.0, 1.471, 7.407], [2.081, 2.942, 7.407], [2.081, 4.414, 5.291], [0.0, 5.885, 1.058], [0.0, 7.356, 3.175], [2.081, 8.828, 3.175], [2.081, 10.299, 1.058], [0.0, 5.885, 5.291], [0.0, 7.356, 7.407], [2.081, 8.828, 7.407], [2.081, 10.299, 5.291], [4.161, 0.0, 1.058], [4.161, 1.471, 3.175], [6.242, 2.942, 3.175], [6.242, 4.414, 1.058], [4.161, 0.0, 5.291], [4.161, 1.471, 7.407], [6.242, 2.942, 7.407], [6.242, 4.414, 5.291], [4.161, 5.885, 1.058], [4.161, 7.356, 3.175], [6.242, 8.828, 3.175], [6.242, 10.299, 1.058], [4.161, 5.885, 5.291], [4.161, 7.356, 7.407], [6.242, 8.828, 7.407], [6.242, 10.299, 5.291]]}, "structure_after_relaxing": {"cell_A": [[8.323, 0.0, 0.0], [0.0, 11.77, 0.0], [0.0, 0.0, 8.447]], "symbols": ["Cd", "Te", "Zn", "S", "Cd", "Te", "Cd", "S", "Zn", "Te", "Zn", "Te", "Cd", "S", "Zn", "S", "Zn", "S", "Cd", "Te", "Cd", "S", "Cd", "S", "Zn", "S", "Zn", "Te", "Cd", "S", "Cd", "Te"], "positions_A": [[0.016, 0.003, 1.099], [0.145, 1.681, 3.252], [2.272, 3.185, 3.118], [2.185, 4.579, 1.178], [0.221, -0.296, 5.215], [0.041, 1.55, 7.29], [2.25, 3.208, 7.458], [2.23, 4.364, 5.162], [0.258, 5.919, 0.96], [0.025, 7.38, 3.114], [2.235, 8.799, 3.288], [2.211, 10.154, 1.03], [0.073, 5.708, 5.351], [0.214, 7.217, 7.447], [2.117, 8.633, 7.296], [2.222, 9.952, 5.323], [4.054, 0.247, 1.066], [3.978, 1.542, 3.073], [6.046, 3.028, 3.237], [6.21, 4.702, 1.016], [3.97, 0.099, 5.258], [4.052, 1.414, 7.472], [6.011, 2.981, 7.297], [6.157, 4.509, 5.293], [3.974, 6.1, 1.09], [4.082, 7.363, 3.082], [6.028, 8.641, 3.108], [6.047, 10.298, 1.122], [4.138, 6.016, 5.247], [3.992, 7.243, 7.482], [6.268, 8.456, 7.492], [6.149, 10.106, 5.241]]}}, "second_layer": {"material": "GaAs0.4375P0.1875Sb0.375", "cell": "one special quasirandom structure of 32 atoms", "unstrained_a_by_Vegards_law_A": 5.782, "mean_strain_in_plane_percent": 1.78, "strain_along_growth_axis_percent": -0.82, "mean_tensile_stress_in_plane_GPa": 2.6, "mean_bond_lengths_A": {"Ga–As": 2.491, "Ga–P": 2.429, "Ga–Sb": 2.625}, "band_gap_eV": {"HSE06": 0.752, "HSE06 with spin–orbit coupling": 0.652}, "HSE06_valleys_above_conduction_edge_eV": {"Γ": [0.0], "L": [0.28, 0.29, 0.52, 0.53], "X": [0.87, 0.87, 0.76], "Δ": [0.79, 0.79, 0.77]}, "splitting_of_top_two_valence_bands_from_its_parents_under_this_strain_eV": 0.144, "small_cells_own_highest_level_above_the_valence_edge_eV": 0.107, "structure_before_relaxing": {"cell_A": [[8.323, 0.0, 0.0], [0.0, 11.77, 0.0], [0.0, 0.0, 8.091]], "symbols": ["Ga", "As", "Ga", "As", "Ga", "P", "Ga", "Sb", "Ga", "As", "Ga", "Sb", "Ga", "P", "Ga", "Sb", "Ga", "Sb", "Ga", "As", "Ga", "Sb", "Ga", "As", "Ga", "As", "Ga", "As", "Ga", "P", "Ga", "Sb"], "positions_A": [[0.0, 0.0, 1.011], [0.0, 1.471, 3.034], [2.081, 2.942, 3.034], [2.081, 4.414, 1.011], [0.0, 0.0, 5.057], [0.0, 1.471, 7.079], [2.081, 2.942, 7.079], [2.081, 4.414, 5.057], [0.0, 5.885, 1.011], [0.0, 7.356, 3.034], [2.081, 8.828, 3.034], [2.081, 10.299, 1.011], [0.0, 5.885, 5.057], [0.0, 7.356, 7.079], [2.081, 8.828, 7.079], [2.081, 10.299, 5.057], [4.161, 0.0, 1.011], [4.161, 1.471, 3.034], [6.242, 2.942, 3.034], [6.242, 4.414, 1.011], [4.161, 0.0, 5.057], [4.161, 1.471, 7.079], [6.242, 2.942, 7.079], [6.242, 4.414, 5.057], [4.161, 5.885, 1.011], [4.161, 7.356, 3.034], [6.242, 8.828, 3.034], [6.242, 10.299, 1.011], [4.161, 5.885, 5.057], [4.161, 7.356, 7.079], [6.242, 8.828, 7.079], [6.242, 10.299, 5.057]]}, "structure_after_relaxing": {"cell_A": [[8.323, 0.0, 0.0], [0.0, 11.77, 0.0], [0.0, 0.0, 8.11]], "symbols": ["Ga", "As", "Ga", "As", "Ga", "P", "Ga", "Sb", "Ga", "As", "Ga", "Sb", "Ga", "P", "Ga", "Sb", "Ga", "Sb", "Ga", "As", "Ga", "Sb", "Ga", "As", "Ga", "As", "Ga", "As", "Ga", "P", "Ga", "Sb"], "positions_A": [[-0.097, 0.078, 0.962], [-0.039, 1.546, 3.011], [1.984, 2.983, 2.926], [2.038, 4.485, 0.983], [-0.01, 0.187, 5.129], [-0.042, 1.544, 7.134], [1.933, 2.922, 7.199], [2.051, 4.476, 5.086], [-0.007, 5.909, 0.966], [-0.03, 7.309, 3.015], [2.059, 8.649, 3.04], [2.05, 10.249, 0.993], [-0.092, 5.999, 5.122], [-0.028, 7.31, 7.128], [2.068, 8.567, 7.107], [2.026, 10.248, 5.097], [4.285, -0.146, 0.999], [4.188, 1.526, 2.997], [6.326, 3.087, 3.039], [6.28, 4.488, 0.992], [4.15, -0.027, 5.073], [4.182, 1.529, 7.133], [6.367, 3.023, 7.105], [6.288, 4.491, 5.096], [4.168, 5.865, 0.961], [4.197, 7.313, 3.017], [6.272, 8.755, 2.944], [6.3, 10.233, 0.983], [4.268, 5.948, 5.128], [4.194, 7.305, 7.127], [6.262, 8.666, 7.183], [6.281, 10.263, 5.088]]}}, "superlattice_before_relaxing": {"cell_A": [[8.323, 0.0, 0.0], [0.0, 11.77, 0.0], [0.0, 0.0, 33.115]], "symbols": ["Cd", "Te", "Zn", "S", "Cd", "Te", "Cd", "S", "Zn", "Te", "Zn", "Te", "Cd", "S", "Zn", "S", "Zn", "S", "Cd", "Te", "Cd", "S", "Cd", "S", "Zn", "S", "Zn", "Te", "Cd", "S", "Cd", "Te", "Cd", "Te", "Zn", "S", "Cd", "Te", "Cd", "S", "Zn", "Te", "Zn", "Te", "Cd", "S", "Zn", "S", "Zn", "S", "Cd", "Te", "Cd", "S", "Cd", "S", "Zn", "S", "Zn", "Te", "Cd", "S", "Cd", "Te", "Ga", "As", "Ga", "As", "Ga", "P", "Ga", "Sb", "Ga", "As", "Ga", "Sb", "Ga", "P", "Ga", "Sb", "Ga", "Sb", "Ga", "As", "Ga", "Sb", "Ga", "As", "Ga", "As", "Ga", "As", "Ga", "P", "Ga", "Sb", "Ga", "As", "Ga", "As", "Ga", "P", "Ga", "Sb", "Ga", "As", "Ga", "Sb", "Ga", "P", "Ga", "Sb", "Ga", "Sb", "Ga", "As", "Ga", "Sb", "Ga", "As", "Ga", "As", "Ga", "As", "Ga", "P", "Ga", "Sb"], "positions_A": [[0.016, 0.003, 1.099], [0.145, 1.681, 3.252], [2.272, 3.185, 3.118], [2.185, 4.579, 1.178], [0.221, 11.474, 5.215], [0.041, 1.55, 7.29], [2.25, 3.208, 7.458], [2.23, 4.364, 5.162], [0.258, 5.919, 0.96], [0.025, 7.38, 3.114], [2.235, 8.799, 3.288], [2.211, 10.154, 1.03], [0.073, 5.708, 5.351], [0.214, 7.217, 7.447], [2.117, 8.633, 7.296], [2.222, 9.952, 5.323], [4.054, 0.247, 1.066], [3.978, 1.542, 3.073], [6.046, 3.028, 3.237], [6.21, 4.702, 1.016], [3.97, 0.099, 5.258], [4.052, 1.414, 7.472], [6.011, 2.981, 7.297], [6.157, 4.509, 5.293], [3.974, 6.1, 1.09], [4.082, 7.363, 3.082], [6.028, 8.641, 3.108], [6.047, 10.298, 1.122], [4.138, 6.016, 5.247], [3.992, 7.243, 7.482], [6.268, 8.456, 7.492], [6.149, 10.106, 5.241], [0.016, 0.003, 9.546], [0.145, 1.681, 11.699], [2.272, 3.185, 11.565], [2.185, 4.579, 9.625], [0.221, 11.474, 13.662], [0.041, 1.55, 15.737], [2.25, 3.208, 15.905], [2.23, 4.364, 13.609], [0.258, 5.919, 9.407], [0.025, 7.38, 11.561], [2.235, 8.799, 11.735], [2.211, 10.154, 9.477], [0.073, 5.708, 13.798], [0.214, 7.217, 15.894], [2.117, 8.633, 15.743], [2.222, 9.952, 13.77], [4.054, 0.247, 9.513], [3.978, 1.542, 11.52], [6.046, 3.028, 11.684], [6.21, 4.702, 9.463], [3.97, 0.099, 13.705], [4.052, 1.414, 15.919], [6.011, 2.981, 15.744], [6.157, 4.509, 13.74], [3.974, 6.1, 9.537], [4.082, 7.363, 11.529], [6.028, 8.641, 11.555], [6.047, 10.298, 9.569], [4.138, 6.016, 13.694], [3.992, 7.243, 15.929], [6.268, 8.456, 15.939], [6.149, 10.106, 13.688], [8.225, 0.078, 17.856], [8.284, 1.546, 19.905], [1.984, 2.983, 19.82], [2.038, 4.485, 17.877], [8.313, 0.187, 22.023], [8.28, 1.544, 24.028], [1.933, 2.922, 24.093], [2.051, 4.476, 21.98], [8.315, 5.909, 17.86], [8.293, 7.309, 19.909], [2.059, 8.649, 19.934], [2.05, 10.249, 17.888], [8.231, 5.999, 22.016], [8.295, 7.31, 24.022], [2.068, 8.567, 24.001], [2.026, 10.248, 21.991], [4.285, 11.624, 17.893], [4.188, 1.526, 19.891], [6.326, 3.087, 19.933], [6.28, 4.488, 17.886], [4.15, 11.743, 21.967], [4.182, 1.529, 24.027], [6.367, 3.023, 23.999], [6.288, 4.491, 21.99], [4.168, 5.865, 17.855], [4.197, 7.313, 19.911], [6.272, 8.755, 19.838], [6.3, 10.233, 17.877], [4.268, 5.948, 22.022], [4.194, 7.305, 24.021], [6.262, 8.666, 24.077], [6.281, 10.263, 21.982], [8.225, 0.078, 25.967], [8.284, 1.546, 28.015], [1.984, 2.983, 27.93], [2.038, 4.485, 25.987], [8.313, 0.187, 30.133], [8.28, 1.544, 32.139], [1.933, 2.922, 32.203], [2.051, 4.476, 30.09], [8.315, 5.909, 25.97], [8.293, 7.309, 28.019], [2.059, 8.649, 28.044], [2.05, 10.249, 25.998], [8.231, 5.999, 30.126], [8.295, 7.31, 32.132], [2.068, 8.567, 32.112], [2.026, 10.248, 30.101], [4.285, 11.624, 26.003], [4.188, 1.526, 28.001], [6.326, 3.087, 28.043], [6.28, 4.488, 25.997], [4.15, 11.743, 30.078], [4.182, 1.529, 32.137], [6.367, 3.023, 32.11], [6.288, 4.491, 30.101], [4.168, 5.865, 25.965], [4.197, 7.313, 28.022], [6.272, 8.755, 27.948], [6.3, 10.233, 25.987], [4.268, 5.948, 30.133], [4.194, 7.305, 32.132], [6.262, 8.666, 32.187], [6.281, 10.263, 30.093]]}, "superlattice_after_relaxing": {"cell_A": [[8.323, 0.0, 0.0], [0.0, 11.77, 0.0], [0.0, 0.0, 33.115]], "symbols": ["Cd", "Te", "Zn", "S", "Cd", "Te", "Cd", "S", "Zn", "Te", "Zn", "Te", "Cd", "S", "Zn", "S", "Zn", "S", "Cd", "Te", "Cd", "S", "Cd", "S", "Zn", "S", "Zn", "Te", "Cd", "S", "Cd", "Te", "Cd", "Te", "Zn", "S", "Cd", "Te", "Cd", "S", "Zn", "Te", "Zn", "Te", "Cd", "S", "Zn", "S", "Zn", "S", "Cd", "Te", "Cd", "S", "Cd", "S", "Zn", "S", "Zn", "Te", "Cd", "S", "Cd", "Te", "Ga", "As", "Ga", "As", "Ga", "P", "Ga", "Sb", "Ga", "As", "Ga", "Sb", "Ga", "P", "Ga", "Sb", "Ga", "Sb", "Ga", "As", "Ga", "Sb", "Ga", "As", "Ga", "As", "Ga", "As", "Ga", "P", "Ga", "Sb", "Ga", "As", "Ga", "As", "Ga", "P", "Ga", "Sb", "Ga", "As", "Ga", "Sb", "Ga", "P", "Ga", "Sb", "Ga", "Sb", "Ga", "As", "Ga", "Sb", "Ga", "As", "Ga", "As", "Ga", "As", "Ga", "P", "Ga", "Sb"], "positions_A": [[-0.018, 0.128, 0.728], [0.132, 1.495, 3.145], [2.217, 3.062, 3.085], [2.102, 4.438, 1.068], [0.204, 11.315, 5.141], [0.034, 1.365, 7.259], [2.225, 3.05, 7.416], [2.207, 4.235, 5.134], [0.201, 5.888, 0.84], [0.039, 7.198, 3.113], [2.228, 8.631, 3.327], [2.14, 10.158, 1.18], [0.059, 5.572, 5.374], [0.203, 7.083, 7.461], [2.114, 8.485, 7.322], [2.205, 9.793, 5.351], [4.126, 0.118, 1.293], [3.965, 1.436, 3.243], [6.059, 2.881, 3.248], [6.229, 4.549, 0.992], [3.961, -0.071, 5.354], [4.062, 1.294, 7.504], [6.031, 2.848, 7.294], [6.146, 4.381, 5.29], [3.971, 5.99, 0.887], [4.069, 7.191, 2.993], [6.042, 8.433, 3.078], [6.139, 10.176, 1.142], [4.121, 5.89, 5.208], [3.994, 7.095, 7.47], [6.263, 8.332, 7.473], [6.131, 9.936, 5.193], [0.019, -0.098, 9.591], [0.155, 1.548, 11.781], [2.265, 3.078, 11.536], [2.175, 4.431, 9.581], [0.219, 11.314, 13.736], [-0.004, 1.351, 15.883], [2.241, 3.025, 15.829], [2.231, 4.259, 13.575], [0.253, 5.777, 9.408], [0.038, 7.229, 11.566], [2.256, 8.643, 11.705], [2.209, 10.03, 9.478], [0.065, 5.592, 13.834], [0.145, 7.172, 15.908], [2.099, 8.582, 15.774], [2.237, 9.808, 13.724], [4.066, 0.109, 9.516], [3.982, 1.447, 11.48], [6.058, 2.914, 11.743], [6.22, 4.542, 9.48], [3.987, -0.042, 13.592], [4.16, 1.302, 15.778], [6.069, 3.013, 15.952], [6.161, 4.378, 13.814], [3.981, 5.933, 9.519], [4.09, 7.188, 11.532], [6.034, 8.465, 11.521], [6.06, 10.162, 9.562], [4.155, 5.913, 13.77], [4.066, 7.22, 16.006], [6.291, 8.596, 16.037], [6.143, 9.964, 13.624], [8.26, 0.011, 18.143], [8.294, 1.682, 19.981], [1.996, 3.104, 19.834], [2.091, 4.596, 17.902], [8.32, 0.332, 22.072], [8.283, 1.687, 24.048], [1.937, 3.059, 24.11], [2.051, 4.606, 21.992], [8.366, 5.968, 17.946], [8.293, 7.475, 19.905], [2.082, 8.794, 19.893], [2.069, 10.272, 17.755], [8.235, 6.138, 22.009], [8.3, 7.443, 24.019], [2.071, 8.714, 23.988], [2.026, 10.391, 21.962], [4.23, 11.769, 17.757], [4.194, 1.659, 19.793], [6.324, 3.229, 19.955], [6.254, 4.657, 17.956], [4.16, 11.873, 21.902], [4.181, 1.654, 23.994], [6.364, 3.156, 24.008], [6.293, 4.62, 22.012], [4.143, 5.964, 18.045], [4.195, 7.474, 19.999], [6.241, 8.912, 19.871], [6.255, 10.383, 17.927], [4.27, 6.067, 22.064], [4.19, 7.442, 24.034], [6.259, 8.792, 24.096], [6.295, 10.401, 22.019], [8.222, 0.203, 25.945], [8.269, 1.674, 27.958], [1.986, 3.08, 27.949], [2.047, 4.611, 26.016], [8.326, 0.344, 30.057], [8.319, 1.771, 31.957], [1.999, 3.07, 32.186], [2.057, 4.623, 30.083], [8.32, 6.036, 25.968], [8.287, 7.45, 28.005], [2.055, 8.786, 28.064], [2.046, 10.381, 26.003], [8.24, 6.134, 30.1], [8.33, 7.373, 32.128], [2.079, 8.654, 32.09], [2.017, 10.394, 30.134], [4.28, 11.761, 26.003], [4.194, 1.625, 28.051], [6.312, 3.217, 28.01], [6.27, 4.629, 25.986], [4.152, 11.858, 30.175], [4.167, 1.593, 32.288], [6.319, 3.063, 31.926], [6.271, 4.642, 30.037], [4.163, 6.012, 25.972], [4.197, 7.47, 28.005], [6.27, 8.907, 27.963], [6.296, 10.37, 25.995], [4.248, 6.081, 30.073], [4.138, 7.365, 32.079], [6.223, 8.63, 32.116], [6.298, 10.385, 30.133]]}, "run_times": ["r²SCAN+rVV10 relaxation of a strained layer in VASP, 2 runs (32 atoms): 2,149 to 2,788 s each on 16 vCPUs (AMD EPYC).", "r²SCAN and HSE06 levels of a strained layer in VASP, 2 runs (32 atoms): 2,046 to 2,389 s each on 16 vCPUs (AMD EPYC).", "r²SCAN levels of a strained layer, without and with spin–orbit coupling, in VASP, 2 runs (32 atoms): 586 to 788 s each on 16 vCPUs (AMD EPYC).", "r²SCAN relaxation of the superlattice in VASP (128 atoms): 3,188 s on 60 vCPUs (Intel Xeon)."]}